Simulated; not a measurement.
{"material": "Pb on ZnS(110)", "family": "semiconductors under one contact", "design": {"semiconductor": "ZnS", "face": "(110)", "contact": "Pb"}, "name": "Pb on ZnS(110)", "semiconductor": "ZnS", "semiconductor_face": "(110)", "contact": "Pb", "contact_structure": "fcc", "contact_space_group": "Fm-3m", "spin": "none, so any magnetic order is left out", "terminating_element": null, "segregated_element": null, "method": "Periodic cells of alternating semiconductor and contact, each with two interfaces and its own orientation of the contact, which takes the strain. The learned potential PET-MAD chose each cell's endings and arrangement. Our DFT code then relaxed all but the semiconductor's middle in r²SCAN (PAW, 480 eV). A barrier joins r²SCAN's Fermi level to the bulk's HSE06 band edges through the electrostatic potential in that middle, with spin–orbit coupling in the valence edge. It and the interface energy are means of the cell's two interfaces. The interface energy is against the bulk semiconductor and the strained contact, whose strain energy is the learned potential's, at the chemical potentials given, which are in the middle of any range that is left free, and against the pure element for any added atoms. That with no reservoir has each cell at the potentials that favour it least, of those that the two crystals allow. A relaxation has settled once its forces are under 0.12 eV/Å and the next step promises under 0.03 eV, or once they are under 0.35 eV/Å and two steps have gained under 0.03 eV.", "check_against_measurements": {"summary": "The calculated electron barriers were compared with 84 published values, for cleanly laid metals and a few silicides on 16 semiconductors, and their difference between two semiconductors under one contact was 0.42 eV off (root mean square), or 0.38 eV without two partly finished cases. Diamond, SiC, GaN and ZnO were then set aside, as their barriers had been 0.6 to 1.2 eV off in separate checks of changing the contact, and on the other eleven it was 0.30 eV off, against 0.58 eV for predicting none, with barriers that were 0.16 eV too low on average, and nearly 0.4 eV on ZnS, ZnTe and CdTe. The difference between two contacts on one III–V crystal was worse than predicting none, and so was that between two nitrides or other such compounds on Si or Ge. On Ge, counting a later comparison, six of the seven contacts that were calculated under 0.35 eV measure 0.49 to 0.60. The ordered alloys, InAs, GaSb, AlSb, AlP, BP, BAs, BeTe, CdSe, the polar faces of CdS, compound contacts on any of these but Si and Ge, hole barriers, interface energies and the effect of changing the face are unchecked.", "properties": {"electron barrier": {"bar": "missed, with an error in a change of 0.42 eV, against a bar of 0.40 and 1.50 for predicting no change, once two partly finished cases are counted", "least_change_taken_as_resolved": "0.45 eV"}}, "failed": {"a barrier's change between two contacts on one III–V crystal": "an error in a change of 0.22 eV, against a bar of 0.40 and 0.17 for predicting no change", "a barrier's change between two nitrides or other such compounds on Si or Ge": "an error in a change of 0.36 eV, against a bar of 0.40 and 0.26 for predicting no change"}}, "notes": ["every interface is clean and at 0 K; the search lets the outer 3 to 4 Å of each crystal mix, which for a reactive metal can take up most or all of the contact, as that may be only 11 Å thick", "the search is short and can miss the lowest arrangement, and the barriers have no image lowering or band bending", "the k-mesh is shifted to leave out the zone's centre, so states at a band's very edge aren't sampled; a negative barrier means that the Fermi level lies in the band, and its size is rough", "VASP supplied the band edges' small steps from the k-mesh to the true extrema, and the spin–orbit shift"], "caution": "Some of these results are doubtful; see the notes after them.", "electron_barrier_eV": 1.5, "hole_barrier_eV": 1.85, "hse06_band_gap_eV": 3.36, "interface_energy_J_per_m2": 0.37, "interface_energy_with_no_reservoir_J_per_m2": 0.99, "values_are": "means over the cells", "cells_without_a_result": 0, "barrier_standard_error_eV": 0.1, "barrier_standard_error_is": "from these cells' scatter", "chemical_potentials_against_the_elements_eV": {"Zn": -0.98, "S": -0.98, "Pb": 0.0}, "cells": [{"contact_face": "(110)", "contact_strains_percent": [-6.6, -6.6], "area_angstrom2": 61.6, "formula": "Pb28S40Zn34", "electron_barrier_eV": 1.68, "hole_barrier_eV": 1.68, "interface_energy_J_per_m2": 0.25, "k_mesh": [4, 4, 1], "largest_force_eV_per_angstrom": 0.086, "relaxation_settled": true, "thickest_mixed_layer_angstrom": 1.3, "contact_atoms": 28, "contact_atoms_over_3.6_angstrom_from_the_semiconductors": 20, "structure_from_the_learned_potential": {"lattice_angstrom": [[3.81, 5.388, 0.0], [-7.62, 5.388, 0.0], [-1.93, -4.133, 39.939]], "species": ["Pb", "Pb", "Pb", "Pb", "Pb", "S", "Pb", "Pb", "Pb", "S", "S", "Zn", "S", "S", "S", "Zn", "Zn", "Zn", "S", "Zn", "Zn", "Zn", "S", "S", "S", "S", "S", "S", "Zn", "Zn", "Zn", "S", "S", "S", "Zn", "Zn", "Zn", "S", "S", "S", "Zn", "Zn", "Zn", "S", "S", "S", "Zn", "Zn", "Zn", "S", "S", "S", "Zn", "Zn", "Zn", "S", "S", "S", "Zn", "Zn", "Zn", "S", "S", "S", "Zn", "Zn", "Zn", "S", "S", "S", "Zn", "Zn", "Zn", "Zn", "Zn", "Zn", "S", "S", "S", "S", "S", "S", "Pb", "Pb", "Pb", "Pb", "Pb", "Pb", "Pb", "Pb", "Pb", "Pb", "Pb", "Pb", "Pb", "Pb", "Pb", "Pb", "Pb", "Pb", "Pb", "Pb"], "cartesian_positions_angstrom": [[-1.5, 7.23, -16.071], [-4.825, 8.086, -15.881], [-2.729, 4.037, -15.805], [-0.48, 1.62, -15.321], [0.508, 4.837, -14.886], [-4.86, 7.006, -13.268], [-5.777, 4.455, -13.31], [-2.264, 6.09, -12.454], [-1.779, 2.054, -11.948], [-3.992, 10.061, -11.599], [0.019, 4.047, -11.537], [-5.538, 8.326, -11.436], [-3.751, 4.071, -11.482], [-1.907, 6.705, -9.654], [-5.636, 6.865, -9.567], [-0.06, 5.29, -9.516], [-3.729, 10.897, -9.468], [-3.82, 5.396, -9.465], [1.85, 6.674, -9.386], [-1.91, 8.043, -7.702], [-5.677, 8.128, -7.616], [-1.937, 2.716, -7.563], [-3.76, 9.459, -7.642], [-3.844, 4.035, -7.608], [-0.012, 4.009, -7.592], [-1.91, 6.74, -5.748], [-5.705, 6.755, -5.724], [-1.905, 1.331, -5.696], [-3.816, 5.393, -5.706], [-7.599, 5.392, -5.712], [-0.01, 5.389, -5.708], [-3.81, 4.041, -3.81], [-3.81, 9.429, -3.81], [0.0, 4.041, -3.81], [-1.905, 8.082, -3.81], [-5.715, 8.082, -3.81], [-1.905, 2.694, -3.81], [-1.905, 6.735, -1.905], [-5.715, 6.735, -1.905], [-1.905, 1.347, -1.905], [-3.81, 5.388, -1.905], [-3.81, 10.776, -1.905], [0.0, 5.388, -1.905], [-3.81, 4.041, 0.0], [-3.81, 9.429, 0.0], [0.0, 4.041, 0.0], [-1.905, 8.082, 0.0], [-5.715, 8.082, 0.0], [-1.905, 2.694, 0.0], [-1.905, 6.735, 1.905], [-5.715, 6.735, 1.905], [-1.905, 1.347, 1.905], [-3.81, 5.388, 1.905], [-7.62, 5.388, 1.905], [0.0, 5.388, 1.905], [-3.81, 4.041, 3.81], [-3.81, 9.429, 3.81], [0.0, 4.041, 3.81], [-1.905, 8.082, 3.81], [-5.715, 8.082, 3.81], [-1.905, 2.694, 3.81], [-1.903, 6.729, 5.706], [-5.712, 6.734, 5.719], [-1.904, 1.347, 5.72], [-3.808, 5.386, 5.715], [-7.619, 5.389, 5.716], [0.005, 5.384, 5.719], [-3.808, 4.032, 7.62], [0.006, 4.029, 7.623], [-3.807, 9.428, 7.623], [-1.905, 8.092, 7.595], [-5.708, 8.084, 7.623], [-1.9, 2.693, 7.629], [-3.813, 5.358, 9.524], [0.014, 5.338, 9.542], [-3.806, 10.739, 9.545], [1.91, 6.722, 9.521], [-1.897, 6.701, 9.456], [-5.712, 6.731, 9.521], [-3.799, 4.268, 11.594], [0.0, 4.322, 11.636], [-3.786, 9.65, 11.605], [-1.873, 2.471, 12.035], [-5.72, 7.884, 12.012], [-1.885, 7.797, 11.951], [-3.941, 5.57, 14.673], [-1.147, 4.221, 15.673], [-2.873, 9.138, 15.153], [0.021, 7.582, 15.398], [-6.389, 7.167, 16.523], [-4.73, 4.421, 17.825], [-2.057, 2.055, 18.115], [-2.466, 6.8, 17.608], [-0.088, 4.586, 18.81], [-0.956, 6.736, 21.223], [-4.503, 9.833, 17.78], [-2.941, 4.041, 20.714], [-5.79, 7.178, 19.783], [1.741, 4.681, 21.927], [-4.16, 6.606, 22.605], [-0.589, 2.226, 22.113], [-6.815, 3.836, 20.538]]}, "structure_relaxed_in_r2scan": {"lattice_angstrom": [[3.81, 5.388, 0.0], [-7.62, 5.388, 0.0], [-1.949, -4.23, 39.977]], "species": ["Pb", "Pb", "Pb", "Pb", "Pb", "S", "Pb", "Pb", "Pb", "S", "S", "Zn", "S", "S", "S", "Zn", "Zn", "Zn", "S", "Zn", "Zn", "Zn", "S", "S", "S", "S", "S", "S", "Zn", "Zn", "Zn", "S", "S", "S", "Zn", "Zn", "Zn", "S", "S", "S", "Zn", "Zn", "Zn", "S", "S", "S", "Zn", "Zn", "Zn", "S", "S", "S", "Zn", "Zn", "Zn", "S", "S", "S", "Zn", "Zn", "Zn", "S", "S", "S", "Zn", "Zn", "Zn", "S", "S", "S", "Zn", "Zn", "Zn", "Zn", "Zn", "Zn", "S", "S", "S", "S", "S", "S", "Pb", "Pb", "Pb", "Pb", "Pb", "Pb", "Pb", "Pb", "Pb", "Pb", "Pb", "Pb", "Pb", "Pb", "Pb", "Pb", "Pb", "Pb", "Pb", "Pb"], "cartesian_positions_angstrom": [[-1.555, 7.152, -16.072], [-4.856, 8.152, -15.824], [-2.732, 4.001, -15.78], [-0.403, 1.668, -15.335], [0.486, 4.916, -15.077], [-4.854, 6.983, -13.243], [-5.763, 4.442, -13.321], [-2.251, 6.112, -12.469], [-1.793, 2.059, -11.94], [-3.981, 10.048, -11.597], [0.021, 4.049, -11.542], [-5.542, 8.324, -11.44], [-3.741, 4.087, -11.483], [-1.906, 6.695, -9.63], [-5.641, 6.859, -9.56], [-0.064, 5.267, -9.52], [-3.733, 10.889, -9.473], [-3.822, 5.392, -9.471], [1.845, 6.666, -9.378], [-1.912, 8.037, -7.699], [-5.677, 8.122, -7.614], [-1.936, 2.712, -7.567], [-3.761, 9.456, -7.64], [-3.844, 4.029, -7.608], [-0.011, 4.004, -7.582], [-1.912, 6.738, -5.741], [-5.704, 6.753, -5.721], [-1.906, 1.33, -5.692], [-3.817, 5.39, -5.71], [-7.601, 5.392, -5.716], [-0.011, 5.391, -5.71], [-3.81, 4.041, -3.81], [-3.81, 9.429, -3.81], [0.0, 4.041, -3.81], [-1.905, 8.082, -3.81], [-5.715, 8.082, -3.81], [-1.905, 2.694, -3.81], [-1.905, 6.735, -1.905], [-5.715, 6.735, -1.905], [-1.905, 1.347, -1.905], [-3.81, 5.388, -1.905], [-3.81, 10.776, -1.905], [0.0, 5.388, -1.905], [-3.81, 4.041, 0.0], [-3.81, 9.429, 0.0], [0.0, 4.041, 0.0], [-1.905, 8.082, 0.0], [-5.715, 8.082, 0.0], [-1.905, 2.694, 0.0], [-1.905, 6.735, 1.905], [-5.715, 6.735, 1.905], [-1.905, 1.347, 1.905], [-3.81, 5.388, 1.905], [-7.62, 5.388, 1.905], [0.0, 5.388, 1.905], [-3.81, 4.041, 3.81], [-3.81, 9.429, 3.81], [0.0, 4.041, 3.81], [-1.905, 8.082, 3.81], [-5.715, 8.082, 3.81], [-1.905, 2.694, 3.81], [-1.897, 6.727, 5.702], [-5.707, 6.733, 5.719], [-1.898, 1.345, 5.718], [-3.804, 5.386, 5.716], [-7.614, 5.386, 5.722], [0.01, 5.382, 5.723], [-3.797, 4.026, 7.613], [0.018, 4.027, 7.627], [-3.796, 9.424, 7.629], [-1.894, 8.083, 7.594], [-5.697, 8.076, 7.629], [-1.888, 2.687, 7.63], [-3.792, 5.345, 9.522], [0.031, 5.339, 9.548], [-3.786, 10.732, 9.558], [1.932, 6.723, 9.52], [-1.882, 6.699, 9.45], [-5.692, 6.727, 9.526], [-3.771, 4.266, 11.587], [0.028, 4.333, 11.645], [-3.767, 9.661, 11.63], [-1.85, 2.471, 12.04], [-5.703, 7.878, 12.03], [-1.857, 7.795, 11.959], [-3.632, 5.576, 14.764], [-1.063, 4.012, 15.84], [-2.825, 9.26, 15.132], [-0.028, 7.521, 15.417], [-6.25, 7.032, 16.238], [-4.6, 4.462, 17.772], [-2.195, 2.064, 18.362], [-2.433, 6.982, 17.721], [-0.142, 4.621, 18.842], [-1.115, 6.58, 21.244], [-4.48, 9.916, 17.825], [-3.265, 3.997, 20.847], [-6.197, 7.272, 19.41], [1.732, 4.718, 21.898], [-4.482, 6.816, 22.169], [-0.623, 2.357, 22.098], [-6.659, 4.001, 20.597]]}}, {"contact_face": "(111)", "contact_strains_percent": [2.1, -7.0], "area_angstrom2": 102.6, "formula": "Pb42S72Zn65", "electron_barrier_eV": 1.48, "hole_barrier_eV": 1.88, "interface_energy_J_per_m2": 0.44, "rough_electron_barriers_at_the_semiconductors_upper_and_lower_faces_from_the_field_in_its_middle_eV": [1.3, 1.67], "k_mesh": [4, 2, 1], "largest_force_eV_per_angstrom": 0.078, "relaxation_settled": true, "thickest_mixed_layer_angstrom": 1.6, "contact_atoms": 42, "contact_atoms_over_3.6_angstrom_from_the_semiconductors": 28, "structure_from_the_learned_potential": {"lattice_angstrom": [[-7.62, 5.388, 0.0], [-3.81, -10.776, 0.0], [-0.194, -4.95, 40.389]], "species": ["Pb", "Pb", "Pb", "Pb", "Pb", "Pb", "Pb", "Pb", "Pb", "Pb", "Pb", "Pb", "Pb", "Pb", "Pb", "Pb", "Pb", "S", "S", "Pb", "Pb", "S", "S", "Zn", "S", "Zn", "S", "S", "Zn", "S", "S", "S", "Zn", "S", "Zn", "Zn", "Zn", "S", "Zn", "Zn", "Zn", "Zn", "Zn", "Zn", "S", "S", "S", "S", "S", "S", "S", "S", "S", "S", "Zn", "Zn", "Zn", "Zn", "Zn", "S", "S", "S", "S", "S", "Zn", "Zn", "Zn", "Zn", "Zn", "S", "S", "S", "S", "S", "Zn", "Zn", "Zn", "Zn", "Zn", "S", "S", "S", "S", "S", "Zn", "Zn", "Zn", "Zn", "Zn", "S", "S", "S", "S", "S", "Zn", "Zn", "Zn", "Zn", "Zn", "S", "S", "S", "S", "S", "Zn", "Zn", "Zn", "Zn", "Zn", "S", "S", "S", "S", "S", "Zn", "Zn", "Zn", "Zn", "Zn", "S", "S", "S", "S", "S", "Zn", "Zn", "Zn", "Zn", "Zn", "Zn", "Zn", "Zn", "Zn", "Zn", "S", "S", "S", "S", "S", "S", "S", "S", "S", "S", "Zn", "Zn", "Zn", "Zn", "Zn", "Zn", "Zn", "S", "S", "S", "S", "S", "Pb", "Pb", "Pb", "Pb", "Pb", "Pb", "Pb", "Pb", "Pb", "Pb", "Pb", "Pb", "Pb", "Pb", "Pb", "Pb", "Pb", "Pb", "Pb", "Pb", "Pb", "Pb", "Pb"], "cartesian_positions_angstrom": [[-8.247, 4.499, -17.742], [-7.284, -0.039, -17.533], [-9.419, -4.408, -17.375], [-3.938, -0.206, -17.7], [-4.882, 3.02, -17.714], [-10.524, -1.374, -17.376], [-6.157, -5.138, -17.379], [-5.504, -8.634, -16.49], [-2.879, -3.462, -17.016], [-5.713, -2.276, -15.697], [-7.156, 2.318, -15.366], [-4.465, -5.888, -14.578], [-8.508, -1.14, -14.425], [-8.058, -6.178, -14.233], [-3.549, -0.318, -14.217], [-7.681, 5.405, -14.275], [-2.3, -3.684, -13.917], [-9.351, -3.706, -13.559], [-5.151, 1.799, -13.556], [-5.713, -8.432, -11.936], [-5.746, -3.065, -12.002], [-7.656, -1.247, -11.572], [-3.78, -6.652, -11.525], [-9.53, -2.656, -11.434], [-7.596, 4.09, -11.531], [-5.677, 2.743, -11.457], [-7.615, -6.588, -11.452], [-3.803, -1.23, -11.478], [-1.9, -2.535, -11.324], [-9.528, -4.033, -9.551], [-1.915, -4.047, -9.574], [-5.723, 1.379, -9.568], [-7.605, 0.002, -9.598], [-1.896, 1.293, -9.446], [-7.588, 5.343, -9.554], [-3.822, -5.436, -9.549], [-3.851, 0.011, -9.494], [-5.694, -4.045, -9.455], [-7.609, -5.35, -9.471], [-1.903, -2.711, -7.64], [-9.519, -2.695, -7.634], [-5.718, 2.684, -7.627], [-5.704, -8.062, -7.593], [-5.72, -2.658, -7.586], [-7.625, -1.322, -7.659], [-7.618, 4.028, -7.628], [-7.624, -6.741, -7.613], [-3.806, -1.349, -7.612], [-3.798, -6.733, -7.617], [-5.719, -4.04, -5.711], [-5.715, 1.341, -5.72], [-1.905, -4.039, -5.723], [-5.709, -9.43, -5.709], [-9.524, -4.037, -5.724], [-3.804, 0.003, -5.706], [-7.624, -5.388, -5.708], [0.004, -0.006, -5.718], [-3.809, -5.384, -5.71], [-7.623, -0.004, -5.722], [-3.81, -1.347, -3.81], [-7.62, -6.735, -3.81], [-7.62, 4.041, -3.81], [-3.81, -6.735, -3.81], [-7.62, -1.347, -3.81], [-5.715, -8.082, -3.81], [-5.715, -2.694, -3.81], [-9.525, -2.694, -3.81], [-1.905, -2.694, -3.81], [-5.715, 2.694, -3.81], [-5.715, -9.429, -1.905], [-5.715, -4.041, -1.905], [-9.525, -4.041, -1.905], [-1.905, -4.041, -1.905], [-5.715, 1.347, -1.905], [-3.81, -5.388, -1.905], [-3.81, 0.0, -1.905], [-7.62, 0.0, -1.905], [-3.81, -10.776, -1.905], [-7.62, -5.388, -1.905], [-3.81, -6.735, 0.0], [-3.81, -1.347, 0.0], [-7.62, -1.347, 0.0], [-7.62, 4.041, 0.0], [-7.62, -6.735, 0.0], [-1.905, -2.694, 0.0], [-5.715, -8.082, 0.0], [-5.715, 2.694, 0.0], [-9.525, -2.694, 0.0], [-5.715, -2.694, 0.0], [-1.905, -4.041, 1.905], [-5.715, -9.429, 1.905], [-5.715, 1.347, 1.905], [-9.525, -4.041, 1.905], [-5.715, -4.041, 1.905], [-3.81, -10.776, 1.905], [-3.81, -5.388, 1.905], [-7.62, -5.388, 1.905], [-7.62, 0.0, 1.905], [-3.81, 0.0, 1.905], [-7.62, 4.041, 3.81], [-3.81, -6.735, 3.81], [-7.62, -6.735, 3.81], [-7.62, -1.347, 3.81], [-3.81, -1.347, 3.81], [-9.525, -2.694, 3.81], [-1.905, -2.694, 3.81], [-5.715, -2.694, 3.81], [-5.715, 2.694, 3.81], [-5.715, -8.082, 3.81], [-9.526, -4.04, 5.724], [-1.904, -4.041, 5.724], [-5.718, -4.038, 5.729], [-5.713, 1.347, 5.725], [-5.715, -9.431, 5.72], [-7.619, 0.002, 5.706], [0.001, -0.0, 5.706], [-3.81, -0.0, 5.706], [-7.621, -5.387, 5.706], [-3.812, -5.384, 5.702], [-3.81, -1.359, 7.617], [-7.625, -1.35, 7.621], [-7.615, 4.042, 7.622], [-3.817, -6.73, 7.613], [-7.618, -6.733, 7.622], [-9.533, -2.691, 7.622], [-5.718, -8.083, 7.618], [-1.895, -2.695, 7.623], [-5.713, 2.691, 7.627], [-5.719, -2.696, 7.633], [-3.82, -0.012, 9.499], [-7.616, 5.401, 9.509], [-3.814, -5.362, 9.491], [-7.627, -0.018, 9.514], [-7.608, -5.375, 9.509], [-1.915, 1.331, 9.524], [-9.514, -4.043, 9.532], [-5.725, 1.336, 9.545], [-1.905, -4.034, 9.548], [-5.713, -4.012, 9.574], [-3.8, -6.778, 11.337], [-7.629, 4.049, 11.409], [-7.611, -6.747, 11.389], [-7.628, -1.369, 11.455], [-3.815, -1.331, 11.459], [-5.702, -8.117, 11.435], [-5.72, 2.704, 11.448], [-1.909, -2.699, 11.463], [-9.543, -2.774, 11.475], [-5.709, -2.721, 11.526], [-7.585, 0.376, 12.904], [-3.833, 0.411, 12.919], [-5.72, 1.492, 13.473], [-2.002, 1.575, 13.504], [-1.804, -3.857, 13.488], [-9.568, -3.823, 13.545], [-5.645, -3.883, 13.548], [-7.719, 5.149, 13.936], [-3.675, -5.732, 13.841], [-7.632, -5.652, 13.919], [-3.598, 2.1, 17.245], [-5.531, -3.215, 16.611], [-0.32, 1.119, 17.509], [-6.335, -0.023, 17.028], [0.566, -2.101, 17.282], [-2.904, -1.173, 17.014], [-1.32, -7.663, 16.767], [-2.014, -4.376, 16.975], [-4.853, -6.43, 17.079], [-8.256, -5.401, 17.343], [-6.164, -5.108, 19.857], [-2.821, -6.266, 19.724], [-7.052, -1.956, 19.689], [-5.585, -8.344, 20.215], [-2.064, -9.437, 20.155], [-4.435, 0.22, 19.934], [-1.02, -0.87, 20.184], [-5.114, 3.47, 20.134], [-3.573, -2.97, 19.731], [-0.169, -4.068, 19.958]]}, "structure_relaxed_in_r2scan": {"lattice_angstrom": [[-7.62, 5.388, 0.0], [-3.81, -10.776, 0.0], [-0.102, -4.72, 40.486]], "species": ["Pb", "Pb", "Pb", "Pb", "Pb", "Pb", "Pb", "Pb", "Pb", "Pb", "Pb", "Pb", "Pb", "Pb", "Pb", "Pb", "Pb", "S", "S", "Pb", "Pb", "S", "S", "Zn", "S", "Zn", "S", "S", "Zn", "S", "S", "S", "Zn", "S", "Zn", "Zn", "Zn", "S", "Zn", "Zn", "Zn", "Zn", "Zn", "Zn", "S", "S", "S", "S", "S", "S", "S", "S", "S", "S", "Zn", "Zn", "Zn", "Zn", "Zn", "S", "S", "S", "S", "S", "Zn", "Zn", "Zn", "Zn", "Zn", "S", "S", "S", "S", "S", "Zn", "Zn", "Zn", "Zn", "Zn", "S", "S", "S", "S", "S", "Zn", "Zn", "Zn", "Zn", "Zn", "S", "S", "S", "S", "S", "Zn", "Zn", "Zn", "Zn", "Zn", "S", "S", "S", "S", "S", "Zn", "Zn", "Zn", "Zn", "Zn", "S", "S", "S", "S", "S", "Zn", "Zn", "Zn", "Zn", "Zn", "S", "S", "S", "S", "S", "Zn", "Zn", "Zn", "Zn", "Zn", "Zn", "Zn", "Zn", "Zn", "Zn", "S", "S", "S", "S", "S", "S", "S", "S", "S", "S", "Zn", "Zn", "Zn", "Zn", "Zn", "Zn", "Zn", "S", "S", "S", "S", "S", "Pb", "Pb", "Pb", "Pb", "Pb", "Pb", "Pb", "Pb", "Pb", "Pb", "Pb", "Pb", "Pb", "Pb", "Pb", "Pb", "Pb", "Pb", "Pb", "Pb", "Pb", "Pb", "Pb"], "cartesian_positions_angstrom": [[-8.246, 4.374, -17.868], [-7.41, -0.35, -17.554], [-9.435, -4.515, -17.457], [-3.946, -0.239, -17.781], [-4.751, 2.968, -17.78], [-10.661, -1.486, -17.312], [-6.108, -5.429, -17.474], [-5.525, -8.913, -16.474], [-2.953, -3.424, -17.03], [-5.779, -2.382, -15.712], [-6.999, 2.068, -15.474], [-4.422, -5.618, -14.548], [-8.729, -1.059, -14.456], [-7.98, -6.146, -14.22], [-3.593, -0.337, -14.338], [-7.506, 5.247, -14.3], [-2.124, -3.369, -14.004], [-9.342, -3.719, -13.505], [-5.095, 1.892, -13.539], [-5.713, -8.411, -11.938], [-5.77, -3.011, -11.98], [-7.681, -1.202, -11.562], [-3.774, -6.622, -11.538], [-9.526, -2.64, -11.43], [-7.582, 4.116, -11.507], [-5.675, 2.768, -11.437], [-7.614, -6.58, -11.404], [-3.792, -1.209, -11.467], [-1.894, -2.47, -11.241], [-9.527, -4.008, -9.533], [-1.915, -4.034, -9.551], [-5.723, 1.385, -9.556], [-7.607, 0.011, -9.599], [-1.901, 1.301, -9.446], [-7.585, 5.372, -9.538], [-3.83, -5.422, -9.567], [-3.855, 0.008, -9.497], [-5.698, -4.03, -9.449], [-7.609, -5.338, -9.461], [-1.906, -2.701, -7.629], [-9.522, -2.678, -7.629], [-5.719, 2.69, -7.626], [-5.707, -8.057, -7.605], [-5.721, -2.651, -7.588], [-7.625, -1.314, -7.651], [-7.618, 4.036, -7.621], [-7.626, -6.736, -7.601], [-3.807, -1.34, -7.601], [-3.804, -6.721, -7.624], [-5.72, -4.036, -5.706], [-5.715, 1.347, -5.715], [-1.906, -4.038, -5.715], [-5.708, -9.424, -5.706], [-9.525, -4.031, -5.72], [-3.804, 0.012, -5.708], [-7.625, -5.381, -5.709], [0.003, 0.001, -5.722], [-3.813, -5.381, -5.718], [-7.622, 0.0, -5.726], [-3.81, -1.347, -3.81], [-7.62, -6.735, -3.81], [-7.62, 4.041, -3.81], [-3.81, -6.735, -3.81], [-7.62, -1.347, -3.81], [-5.715, -8.082, -3.81], [-5.715, -2.694, -3.81], [-9.525, -2.694, -3.81], [-1.905, -2.694, -3.81], [-5.715, 2.694, -3.81], [-5.715, -9.429, -1.905], [-5.715, -4.041, -1.905], [-9.525, -4.041, -1.905], [-1.905, -4.041, -1.905], [-5.715, 1.347, -1.905], [-3.81, -5.388, -1.905], [-3.81, 0.0, -1.905], [-7.62, 0.0, -1.905], [-3.81, -10.776, -1.905], [-7.62, -5.388, -1.905], [-3.81, -6.735, 0.0], [-3.81, -1.347, 0.0], [-7.62, -1.347, 0.0], [-7.62, 4.041, 0.0], [-7.62, -6.735, 0.0], [-1.905, -2.694, 0.0], [-5.715, -8.082, 0.0], [-5.715, 2.694, 0.0], [-9.525, -2.694, 0.0], [-5.715, -2.694, 0.0], [-1.905, -4.041, 1.905], [-5.715, -9.429, 1.905], [-5.715, 1.347, 1.905], [-9.525, -4.041, 1.905], [-5.715, -4.041, 1.905], [-3.81, -10.776, 1.905], [-3.81, -5.388, 1.905], [-7.62, -5.388, 1.905], [-7.62, 0.0, 1.905], [-3.81, 0.0, 1.905], [-7.62, 4.041, 3.81], [-3.81, -6.735, 3.81], [-7.62, -6.735, 3.81], [-7.62, -1.347, 3.81], [-3.81, -1.347, 3.81], [-9.525, -2.694, 3.81], [-1.905, -2.694, 3.81], [-5.715, -2.694, 3.81], [-5.715, 2.694, 3.81], [-5.715, -8.082, 3.81], [-9.527, -4.042, 5.718], [-1.904, -4.047, 5.717], [-5.718, -4.043, 5.723], [-5.713, 1.341, 5.717], [-5.715, -9.435, 5.715], [-7.618, -0.003, 5.711], [0.001, -0.003, 5.709], [-3.809, -0.005, 5.712], [-7.623, -5.39, 5.71], [-3.813, -5.389, 5.708], [-3.808, -1.371, 7.612], [-7.624, -1.363, 7.615], [-7.614, 4.029, 7.609], [-3.818, -6.738, 7.611], [-7.62, -6.741, 7.612], [-9.536, -2.699, 7.626], [-5.72, -8.09, 7.619], [-1.893, -2.708, 7.625], [-5.712, 2.681, 7.626], [-5.718, -2.709, 7.636], [-3.817, -0.03, 9.5], [-7.617, 5.386, 9.503], [-3.814, -5.385, 9.508], [-7.628, -0.04, 9.516], [-7.609, -5.386, 9.508], [-1.916, 1.317, 9.513], [-9.516, -4.055, 9.527], [-5.725, 1.314, 9.527], [-1.904, -4.055, 9.537], [-5.709, -4.029, 9.568], [-3.8, -6.792, 11.35], [-7.63, 4.028, 11.382], [-7.616, -6.765, 11.365], [-7.629, -1.39, 11.457], [-3.809, -1.345, 11.462], [-5.7, -8.128, 11.427], [-5.722, 2.692, 11.422], [-1.905, -2.726, 11.458], [-9.552, -2.806, 11.489], [-5.707, -2.73, 11.52], [-7.578, 0.355, 12.908], [-3.835, 0.396, 12.93], [-5.722, 1.495, 13.455], [-2.01, 1.58, 13.494], [-1.805, -3.885, 13.47], [-9.578, -3.834, 13.553], [-5.648, -3.962, 13.498], [-7.736, 5.126, 13.927], [-3.649, -5.789, 13.891], [-7.668, -5.699, 13.92], [-3.641, 2.148, 17.352], [-5.637, -3.171, 16.345], [-0.359, 1.124, 17.51], [-6.258, -0.008, 17.006], [0.55, -2.09, 17.237], [-2.975, -1.153, 16.927], [-1.207, -7.523, 16.931], [-2.012, -4.274, 16.989], [-4.922, -6.37, 17.264], [-8.25, -5.334, 17.424], [-6.166, -4.977, 19.942], [-2.818, -6.176, 19.764], [-7.136, -1.851, 19.75], [-5.534, -8.284, 20.264], [-2.03, -9.466, 20.42], [-4.439, 0.261, 20.044], [-0.996, -0.813, 20.125], [-5.103, 3.486, 20.191], [-3.604, -2.877, 19.694], [-0.161, -3.981, 19.933]]}}, {"contact_face": "(111)", "contact_strains_percent": [2.1, -7.0], "area_angstrom2": 102.6, "formula": "Pb49S73Zn66", "electron_barrier_eV": 1.35, "hole_barrier_eV": 2.01, "interface_energy_J_per_m2": 0.43, "k_mesh": [4, 2, 1], "largest_force_eV_per_angstrom": 0.085, "relaxation_settled": true, "thickest_mixed_layer_angstrom": 1.8, "contact_atoms": 49, "contact_atoms_over_3.6_angstrom_from_the_semiconductors": 33, "structure_from_the_learned_potential": {"lattice_angstrom": [[3.81, 5.388, 0.0], [-11.43, 10.776, 0.0], [-2.671, -0.468, 42.835]], "species": ["Pb", "Pb", "Pb", "Pb", "Pb", "Pb", "Pb", "Pb", "Pb", "Pb", "Pb", "Pb", "Pb", "Pb", "Pb", "Pb", "Pb", "S", "S", "Pb", "Pb", "Zn", "S", "Zn", "S", "S", "S", "S", "Zn", "S", "S", "S", "S", "Zn", "Zn", "Zn", "Zn", "Zn", "S", "Zn", "Zn", "Zn", "Zn", "Zn", "S", "S", "S", "S", "S", "S", "S", "S", "S", "S", "Zn", "Zn", "Zn", "Zn", "Zn", "S", "S", "S", "S", "S", "Zn", "Zn", "Zn", "Zn", "Zn", "S", "S", "S", "S", "S", "Zn", "Zn", "Zn", "Zn", "Zn", "S", "S", "S", "S", "S", "Zn", "Zn", "Zn", "Zn", "Zn", "S", "S", "S", "S", "S", "Zn", "Zn", "Zn", "Zn", "Zn", "S", "S", "S", "S", "S", "Zn", "Zn", "Zn", "Zn", "Zn", "S", "S", "S", "S", "S", "Zn", "Zn", "Zn", "Zn", "Zn", "S", "S", "S", "S", "S", "Zn", "Zn", "Zn", "Zn", "Zn", "Zn", "Zn", "Zn", "Zn", "Zn", "S", "S", "S", "S", "S", "S", "S", "S", "Zn", "Zn", "S", "S", "Zn", "Zn", "Zn", "Zn", "Zn", "Zn", "S", "S", "S", "S", "S", "Pb", "Pb", "S", "Pb", "Pb", "Pb", "Pb", "Pb", "Pb", "Pb", "Pb", "Pb", "Pb", "Pb", "Pb", "Pb", "Pb", "Pb", "Pb", "Pb", "Pb", "Pb", "Pb", "Pb", "Pb", "Pb", "Pb", "Pb", "Pb", "Pb", "Pb"], "cartesian_positions_angstrom": [[-9.042, 11.659, -17.767], [0.96, 4.734, -17.695], [-6.101, 5.475, -17.332], [-7.209, 14.42, -17.738], [-5.692, 11.252, -17.451], [-7.606, 8.563, -17.494], [-0.796, 1.943, -17.268], [-4.159, 8.095, -17.226], [-2.516, 4.944, -17.242], [-0.688, 7.689, -17.196], [-9.435, 13.599, -15.253], [-4.573, 4.438, -14.537], [-2.606, 7.054, -14.496], [-4.135, 10.344, -14.392], [-7.408, 10.716, -14.236], [-7.443, 15.996, -14.16], [-0.011, 5.184, -14.11], [-5.623, 12.661, -13.682], [1.957, 6.971, -13.627], [-5.753, 7.718, -12.04], [-9.514, 13.132, -11.887], [-1.952, 2.652, -11.55], [-3.81, 4.081, -11.534], [-5.674, 13.548, -11.545], [-7.616, 9.6, -11.536], [-3.796, 9.521, -11.494], [-7.563, 14.955, -11.495], [-0.089, 4.114, -11.488], [-1.898, 8.378, -11.053], [-5.705, 12.201, -9.602], [-1.912, 6.71, -9.519], [1.903, 6.755, -9.58], [-5.721, 6.697, -9.506], [-3.816, 5.34, -9.562], [0.033, 5.386, -9.537], [-3.867, 10.792, -9.515], [-7.553, 10.785, -9.521], [-7.644, 16.167, -9.499], [-9.51, 12.074, -9.4], [-1.904, 2.686, -7.646], [-5.704, 13.488, -7.648], [-1.912, 8.076, -7.594], [-5.709, 8.078, -7.611], [-9.528, 13.497, -7.561], [-3.813, 4.029, -7.633], [-3.814, 9.429, -7.628], [-0.007, 4.052, -7.628], [-7.595, 9.434, -7.63], [-7.624, 14.821, -7.61], [-5.711, 12.137, -5.739], [-1.911, 6.726, -5.713], [-5.714, 6.728, -5.718], [-9.521, 12.115, -5.698], [1.906, 6.741, -5.732], [-7.608, 10.777, -5.71], [-3.815, 5.377, -5.712], [-3.815, 10.778, -5.708], [-0.0, 0.004, -5.7], [0.002, 5.39, -5.706], [-7.62, 9.429, -3.81], [-3.81, 4.041, -3.81], [-3.81, 9.429, -3.81], [-7.62, 14.817, -3.81], [0.0, 4.041, -3.81], [-5.715, 13.47, -3.81], [-1.905, 8.082, -3.81], [-5.715, 8.082, -3.81], [1.905, 2.694, -3.81], [-1.905, 2.694, -3.81], [-5.715, 12.123, -1.905], [-1.905, 6.735, -1.905], [-5.715, 6.735, -1.905], [-9.525, 12.123, -1.905], [1.905, 6.735, -1.905], [-7.62, 10.776, -1.905], [-3.81, 5.388, -1.905], [-3.81, 10.776, -1.905], [0.0, 0.0, -1.905], [0.0, 5.388, -1.905], [-7.62, 9.429, 0.0], [-3.81, 4.041, 0.0], [-3.81, 9.429, 0.0], [-7.62, 14.817, 0.0], [0.0, 4.041, 0.0], [-5.715, 13.47, 0.0], [-1.905, 8.082, 0.0], [-5.715, 8.082, 0.0], [1.905, 2.694, 0.0], [-1.905, 2.694, 0.0], [-5.715, 12.123, 1.905], [-1.905, 6.735, 1.905], [-5.715, 6.735, 1.905], [-9.525, 12.123, 1.905], [1.905, 6.735, 1.905], [-7.62, 10.776, 1.905], [-3.81, 5.388, 1.905], [-3.81, 10.776, 1.905], [0.0, 0.0, 1.905], [0.0, 5.388, 1.905], [-7.62, 9.429, 3.81], [-3.81, 4.041, 3.81], [-3.81, 9.429, 3.81], [-7.62, 14.817, 3.81], [0.0, 4.041, 3.81], [-5.715, 13.47, 3.81], [-1.905, 8.082, 3.81], [-5.715, 8.082, 3.81], [1.905, 2.694, 3.81], [-1.905, 2.694, 3.81], [-5.717, 12.128, 5.723], [-1.906, 6.728, 5.719], [-5.714, 6.732, 5.717], [-9.522, 12.122, 5.723], [1.903, 6.737, 5.729], [-7.617, 10.775, 5.71], [-3.812, 5.382, 5.714], [-3.812, 10.781, 5.697], [-0.001, 0.003, 5.706], [-0.0, 5.388, 5.707], [-3.81, 9.416, 7.589], [0.005, 4.034, 7.622], [-7.623, 14.826, 7.627], [-7.618, 9.436, 7.634], [-3.817, 4.036, 7.634], [-5.716, 13.48, 7.618], [-1.911, 2.697, 7.63], [-5.716, 8.078, 7.616], [-9.518, 13.467, 7.621], [-1.907, 8.069, 7.622], [-3.815, 10.787, 9.46], [0.006, 5.391, 9.502], [-7.624, 16.183, 9.519], [-7.614, 10.779, 9.536], [-3.821, 5.367, 9.552], [-5.712, 12.134, 9.528], [-5.724, 6.725, 9.521], [-1.907, 6.71, 9.531], [-9.528, 12.128, 9.542], [1.907, 6.756, 9.565], [-3.829, 9.371, 11.3], [-7.616, 14.789, 11.405], [0.016, 4.065, 11.457], [-5.678, 13.458, 11.441], [-1.926, 8.042, 11.448], [-3.832, 4.027, 11.477], [-7.615, 9.462, 11.474], [-5.747, 8.034, 11.447], [-9.531, 13.44, 11.459], [-1.904, 2.732, 11.465], [-0.044, 5.744, 13.001], [-7.606, 10.97, 13.236], [-3.831, 5.393, 13.372], [-5.72, 12.254, 13.429], [-1.957, 6.81, 13.436], [-5.656, 6.857, 13.432], [1.891, 6.853, 13.459], [-9.499, 12.261, 13.469], [-3.762, 10.41, 13.8], [-7.571, 15.788, 13.919], [-4.017, 4.407, 15.506], [-7.599, 9.877, 15.943], [-2.115, 2.663, 16.145], [-2.82, 6.663, 16.466], [-5.95, 12.842, 16.462], [-9.239, 13.294, 16.442], [-6.211, 7.08, 16.586], [0.188, 5.068, 16.56], [-4.495, 9.872, 17.106], [-9.886, 10.572, 18.102], [-6.97, 9.541, 19.295], [2.084, 5.244, 19.226], [0.077, 2.653, 19.282], [-1.477, 5.663, 19.371], [0.317, 8.409, 19.575], [-4.862, 6.314, 19.502], [-7.819, 12.895, 19.456], [-4.577, 11.998, 19.665], [-2.98, 8.969, 19.877], [-4.952, 8.267, 22.738], [-2.987, 10.941, 22.708], [-6.457, 11.487, 22.532], [-8.38, 8.843, 22.6], [-7.895, 14.682, 22.213], [0.134, 4.491, 22.246], [-9.892, 12.03, 22.145], [1.904, 7.254, 22.435], [-1.436, 7.692, 22.648], [-3.416, 5.06, 22.316]]}, "structure_relaxed_in_r2scan": {"lattice_angstrom": [[3.81, 5.388, 0.0], [-11.43, 10.776, 0.0], [-2.475, -0.609, 42.757]], "species": ["Pb", "Pb", "Pb", "Pb", "Pb", "Pb", "Pb", "Pb", "Pb", "Pb", "Pb", "Pb", "Pb", "Pb", "Pb", "Pb", "Pb", "S", "S", "Pb", "Pb", "Zn", "S", "Zn", "S", "S", "S", "S", "Zn", "S", "S", "S", "S", "Zn", "Zn", "Zn", "Zn", "Zn", "S", "Zn", "Zn", "Zn", "Zn", "Zn", "S", "S", "S", "S", "S", "S", "S", "S", "S", "S", "Zn", "Zn", "Zn", "Zn", "Zn", "S", "S", "S", "S", "S", "Zn", "Zn", "Zn", "Zn", "Zn", "S", "S", "S", "S", "S", "Zn", "Zn", "Zn", "Zn", "Zn", "S", "S", "S", "S", "S", "Zn", "Zn", "Zn", "Zn", "Zn", "S", "S", "S", "S", "S", "Zn", "Zn", "Zn", "Zn", "Zn", "S", "S", "S", "S", "S", "Zn", "Zn", "Zn", "Zn", "Zn", "S", "S", "S", "S", "S", "Zn", "Zn", "Zn", "Zn", "Zn", "S", "S", "S", "S", "S", "Zn", "Zn", "Zn", "Zn", "Zn", "Zn", "Zn", "Zn", "Zn", "Zn", "S", "S", "S", "S", "S", "S", "S", "S", "Zn", "Zn", "S", "S", "Zn", "Zn", "Zn", "Zn", "Zn", "Zn", "S", "S", "S", "S", "S", "Pb", "Pb", "S", "Pb", "Pb", "Pb", "Pb", "Pb", "Pb", "Pb", "Pb", "Pb", "Pb", "Pb", "Pb", "Pb", "Pb", "Pb", "Pb", "Pb", "Pb", "Pb", "Pb", "Pb", "Pb", "Pb", "Pb", "Pb", "Pb", "Pb", "Pb"], "cartesian_positions_angstrom": [[-9.001, 11.602, -17.807], [0.972, 4.826, -17.643], [-6.134, 5.488, -17.299], [-7.241, 14.356, -17.699], [-5.66, 11.29, -17.427], [-7.596, 8.594, -17.403], [-0.688, 2.009, -17.291], [-4.131, 8.059, -17.156], [-2.588, 4.907, -17.116], [-0.701, 7.642, -17.08], [-9.506, 13.512, -15.284], [-4.611, 4.409, -14.451], [-2.657, 7.036, -14.424], [-4.144, 10.355, -14.404], [-7.434, 10.757, -14.232], [-7.474, 15.96, -14.176], [0.006, 5.221, -14.144], [-5.611, 12.694, -13.71], [1.987, 6.982, -13.616], [-5.745, 7.728, -12.061], [-9.528, 13.129, -11.902], [-1.932, 2.643, -11.542], [-3.785, 4.069, -11.509], [-5.67, 13.546, -11.562], [-7.622, 9.604, -11.539], [-3.784, 9.527, -11.495], [-7.56, 14.93, -11.495], [-0.087, 4.111, -11.489], [-1.89, 8.365, -11.083], [-5.697, 12.193, -9.609], [-1.909, 6.709, -9.522], [1.911, 6.743, -9.572], [-5.714, 6.692, -9.503], [-3.812, 5.342, -9.557], [0.034, 5.378, -9.556], [-3.855, 10.779, -9.522], [-7.557, 10.781, -9.533], [-7.638, 16.151, -9.51], [-9.511, 12.066, -9.398], [-1.9, 2.68, -7.651], [-5.7, 13.48, -7.66], [-1.908, 8.073, -7.604], [-5.706, 8.069, -7.623], [-9.53, 13.487, -7.571], [-3.807, 4.025, -7.628], [-3.813, 9.424, -7.624], [-0.004, 4.048, -7.633], [-7.592, 9.428, -7.634], [-7.621, 14.809, -7.612], [-5.709, 12.136, -5.737], [-1.909, 6.728, -5.71], [-5.713, 6.728, -5.713], [-9.52, 12.114, -5.693], [1.907, 6.738, -5.726], [-7.607, 10.774, -5.723], [-3.814, 5.377, -5.722], [-3.814, 10.776, -5.717], [0.001, 0.0, -5.713], [0.003, 5.386, -5.719], [-7.62, 9.429, -3.81], [-3.81, 4.041, -3.81], [-3.81, 9.429, -3.81], [-7.62, 14.817, -3.81], [0.0, 4.041, -3.81], [-5.715, 13.47, -3.81], [-1.905, 8.082, -3.81], [-5.715, 8.082, -3.81], [1.905, 2.694, -3.81], [-1.905, 2.694, -3.81], [-5.715, 12.123, -1.905], [-1.905, 6.735, -1.905], [-5.715, 6.735, -1.905], [-9.525, 12.123, -1.905], [1.905, 6.735, -1.905], [-7.62, 10.776, -1.905], [-3.81, 5.388, -1.905], [-3.81, 10.776, -1.905], [0.0, 0.0, -1.905], [0.0, 5.388, -1.905], [-7.62, 9.429, 0.0], [-3.81, 4.041, 0.0], [-3.81, 9.429, 0.0], [-7.62, 14.817, 0.0], [0.0, 4.041, 0.0], [-5.715, 13.47, 0.0], [-1.905, 8.082, 0.0], [-5.715, 8.082, 0.0], [1.905, 2.694, 0.0], [-1.905, 2.694, 0.0], [-5.715, 12.123, 1.905], [-1.905, 6.735, 1.905], [-5.715, 6.735, 1.905], [-9.525, 12.123, 1.905], [1.905, 6.735, 1.905], [-7.62, 10.776, 1.905], [-3.81, 5.388, 1.905], [-3.81, 10.776, 1.905], [0.0, 0.0, 1.905], [0.0, 5.388, 1.905], [-7.62, 9.429, 3.81], [-3.81, 4.041, 3.81], [-3.81, 9.429, 3.81], [-7.62, 14.817, 3.81], [0.0, 4.041, 3.81], [-5.715, 13.47, 3.81], [-1.905, 8.082, 3.81], [-5.715, 8.082, 3.81], [1.905, 2.694, 3.81], [-1.905, 2.694, 3.81], [-5.716, 12.131, 5.719], [-1.905, 6.73, 5.714], [-5.713, 6.735, 5.712], [-9.523, 12.125, 5.718], [1.905, 6.742, 5.727], [-7.617, 10.776, 5.716], [-3.811, 5.38, 5.725], [-3.809, 10.782, 5.702], [-0.002, 0.004, 5.713], [0.001, 5.388, 5.716], [-3.808, 9.421, 7.585], [0.006, 4.037, 7.625], [-7.623, 14.831, 7.627], [-7.617, 9.435, 7.627], [-3.815, 4.04, 7.639], [-5.718, 13.483, 7.622], [-1.911, 2.697, 7.642], [-5.711, 8.079, 7.62], [-9.518, 13.471, 7.624], [-1.905, 8.07, 7.627], [-3.806, 10.789, 9.464], [0.008, 5.39, 9.514], [-7.626, 16.19, 9.526], [-7.615, 10.779, 9.53], [-3.819, 5.37, 9.567], [-5.71, 12.131, 9.524], [-5.72, 6.731, 9.518], [-1.902, 6.71, 9.524], [-9.525, 12.13, 9.538], [1.904, 6.76, 9.574], [-3.815, 9.375, 11.285], [-7.611, 14.794, 11.392], [0.012, 4.066, 11.463], [-5.681, 13.464, 11.433], [-1.92, 8.035, 11.45], [-3.838, 4.046, 11.487], [-7.612, 9.456, 11.459], [-5.727, 8.033, 11.456], [-9.53, 13.451, 11.454], [-1.912, 2.74, 11.488], [-0.055, 5.735, 13.036], [-7.616, 11.025, 13.15], [-3.83, 5.434, 13.395], [-5.693, 12.217, 13.4], [-1.959, 6.826, 13.436], [-5.644, 6.923, 13.453], [1.887, 6.847, 13.457], [-9.486, 12.293, 13.464], [-3.665, 10.393, 13.799], [-7.567, 15.813, 13.918], [-4.115, 4.404, 15.483], [-7.707, 9.956, 15.957], [-2.168, 2.664, 16.157], [-2.954, 6.589, 16.616], [-5.916, 12.825, 16.295], [-9.232, 13.457, 16.51], [-6.439, 7.047, 16.771], [0.063, 5.12, 16.483], [-4.568, 9.746, 17.079], [-9.992, 10.601, 18.086], [-7.079, 9.555, 19.246], [2.018, 5.362, 19.111], [0.187, 2.72, 19.228], [-1.492, 5.702, 19.435], [0.276, 8.468, 19.559], [-4.845, 6.242, 19.582], [-7.677, 13.067, 19.385], [-4.536, 11.89, 19.647], [-2.954, 8.915, 19.809], [-4.893, 8.152, 22.828], [-2.934, 10.87, 22.698], [-6.395, 11.446, 22.549], [-8.377, 8.865, 22.565], [-7.928, 14.614, 22.15], [0.139, 4.568, 22.268], [-9.824, 11.928, 22.038], [2.027, 7.277, 22.452], [-1.393, 7.694, 22.598], [-3.363, 5.038, 22.355]]}}], "notes_on_the_results": {"notes": ["in cells 1, 2 and 3 the two interfaces together are rich in the semiconductor's anions, as the search could choose among a face's endings and add atoms; a real contact with fewer to draw on could have another barrier", "in 2 of its 3 cells the two crystals have mixed, so the interface isn't abrupt: the barrier there is that of the mixed layer found, and not of the contact's own crystal and face, and the interface energy includes the heat of that reaction, as far as this thin cell and short search let it go", "the search could add or remove atoms at the chemical potentials given, as if from a reservoir, and the interface energy includes what that gained; had the two crystals been their only source, with pure elements left over, the same cells would give 0.99 J/m², or less if those elements reacted in turn", "in cell 1 the thin contact has sheared, changed its structure or lost its order, as most atoms in its middle have left its crystal's sites, and the interface energy includes what that gained", "the calculated gap is 0.2 to 0.4 eV narrower than the measured one"]}, "run_times": ["structure search with the learned potential PET-MAD, 3 runs (102 to 188 atoms): 574 to 874 s each on 16 vCPUs (AMD EPYC).", "r²SCAN relaxation in our DFT code, 3 runs (102 to 188 atoms): 182 to 358 s each on 16 vCPUs (AMD EPYC).", "r²SCAN single point in our DFT code (102 atoms): 292 s on 16 vCPUs (AMD EPYC).", "r²SCAN single point in our DFT code, 2 runs (179 to 188 atoms): 95 to 127 s each on 60 vCPUs (Intel Xeon)."]}